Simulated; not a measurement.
{"formula": "Ga2S3", "space_group": "P6_1", "property": "point defect", "of": {"defect": "Sm on Ga's site", "site": ["Ga", "6a", 0.0055, 0.3316, 0]}, "method": {"name": "HSE06 supercell at one k-point, with the atoms held where r²SCAN left them after a search in PBEsol, and corrected for its size, with the 4f electrons of Sm held in the core, as many as Sm³⁺ has", "program": "VASP 6.6.1, with our DFT code for the band gap and the permittivities, and pydefect 0.10.1 for the correction", "known_error": "This sort of defect wasn't checked systematically, but donors' levels deeper than 0.1 eV were 0.3 eV from measured ones on average, and anion vacancies' 0.5 eV; any level at which the 4f shell of Sm gains or loses an electron is missing, and so is any charge that needs one; it binds localised holes less deeply than our study in r²SCAN, by up to 2 eV in the widest gaps."}, "notes": ["An electron that might trap itself beside it wasn't sought.", "The remaining notes are on the crystal's structure and ground state.", "The gap in r²SCAN is typically 20 to 30% too narrow, by our tests."], "caution": "Some of these results are doubtful; see the notes after them.", "structure": {"cell": {"a": 6.477, "c": 18.14}, "sites": [["Ga", "6a", 0.0055, 0.3316, 0], ["Ga", "6a", 0.0183, 0.364, 0.6636], ["S", "6a", 0.0014, 0.3457, 0.872], ["S", "6a", 0.0149, 0.3337, 0.5363], ["S", "6a", 0.0138, 0.6744, 0.7113]], "relaxed_in": "r²SCAN", "starting_structure": "a calculated one from the Materials Cloud three-dimensional crystals database, as copied in the data set Massive Atomic Diversity"}, "values": {"stable_charges": null, "transition_levels": null}, "ground_state": {"method": "r²SCAN", "program": "our DFT code", "energy_above_hull_meV_per_atom": 0, "magnetic_order": "none"}, "notes_on_the_results": {"notes": ["Charges from +2 to −2 were calculated, in a supercell of 90 atoms whose images lie 11.2 Å apart. There, at one mean-value k-point, away from Γ, VASP relaxed 20 defect structures with PBEsol, and then, with r²SCAN, the best at each charge that the defect held. A relaxation stops, often at its first step in the second functional, once it is predicted to gain under 4 meV more in the first or 8 meV in the second, and that gain is counted. One that runs out of steps may have up to 50 meV left. The size correction (after Kumagai and Oba) uses a static permittivity of 8.5 to 10.9 by axis. Of two sites it is on the one that is lowest at a charge of 0, by 0.05 eV in PBEsol. Its other charges were started only there, and on another site its levels may differ.", "VASP then ran HSE06 on five of the defect's structures and on the perfect cell, with the atoms held. Those are the states that were stable in r²SCAN or might become so, and the hybrid hasn't tested any other charge. The valence-band top is the perfect cell's highest level, moved by r²SCAN's step from its k-point to the true top, and the gap of 2.9 eV is HSE06's by our DFT code.", "Its levels in HSE06 aren't settled, since the study in r²SCAN, with self-interaction taken out, traps a hole on it, and the hybrid binds it less than that study does, and by under 0.6 eV if at all, on a structure from that study.", "Counting from the valence-band top, the study from r²SCAN's energies, in the same gap, has (+1/0) at 0.32 eV; (0/−2) at 2.88 eV. That study's energy at a charge of +1 isn't plain r²SCAN's, whose self-interaction tends to spread a carrier. The trapped hole's energy is taken from its orbital, as calculated in the same structure without that carrier.", "These further numbers aren't settled. By HSE06's own states, at +1, 0, −1 and −2, (+1/0) lies 0.19 eV above the valence-band top, and (0/−2) lies 0.00 eV below the conduction-band bottom."]}, "run_times": {"this_property": ["Our DFT code, r²SCAN single point (30 atoms, 32 k-points): 25 s on 4 vCPUs (AMD EPYC).", "Our DFT code, HSE06 single point with band energies (30 atoms, 32 k-points, bands at 2 k-points): 3.2 min on 32 vCPUs (AMD EPYC).", "Our DFT code, r²SCAN single point with band energies (30 atoms, 50 k-points, bands at 4 k-points): 13 s on 16 vCPUs (AMD EPYC).", "Our DFT code, r²SCAN DFPT Γ-point phonons, permittivity and Born charges with their ground state (30 atoms, 50 k-points, further k-points of its own for the field's response): 4.8 min on 16 vCPUs (AMD EPYC).", "pydefect, finite-size charge corrections, 28 runs: 2 to 4 s each on 4 vCPUs, summing to 65 s.", "Its runs, timed or not, include those on the perfect crystal, and the semilocal search for the defect's structures."]}}